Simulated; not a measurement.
{"formula": "Rh3Cu7", "space_group": "C2/m", "property": "optical response and colour of a metal", "method": {"name": "r²SCAN", "program": "dft", "known_error": "In our tests on 21 metals, its reflectance near 633 nm missed the measured one by 4 percentage points in the median, but by 19 to 28 in copper, TiN and AuAl₂, and in an earlier test by 38 in VN."}, "notes": ["The spectrum is that of independent particles, without local fields or spin–orbit coupling. The free electrons' damping isn't calculated, but taken as 0.1 eV. The transitions between bands are smeared by 0.1 eV, and their lifetimes, which would smooth peaks and dips, are left out.", "A reflectance is a flat surface's at normal incidence, and the colour is that of its mirror reflection in daylight. They and ε are means over polarisations. The film is free-standing and has that mean ε, and the sunlight is AM1.5G. The sphere is far smaller than the wavelength, and a value for a range is a mean over photon energy.", "r²SCAN puts the filled d bands of Cu too high, so any transitions from them begin too low, in a true metal by some tenths of an eV.", "The lowest plasmon is taken as the first energy at which ε₁ rises through zero with an ε₂ under 2, or under 5 if that zero is sharp."], "structure": {"cell": {"a": 13.194, "b": 3.668, "c": 5.175, "beta": 101.63}, "sites": [["Rh", "2a", 0, 0, 0], ["Rh", "4i", 0.1976, 0, 0.6007], ["Cu", "2c", 0, 0, 0.5], ["Cu", "4i", 0.1996, 0, 0.0977], ["Cu", "4i", 0.3998, 0, 0.1944], ["Cu", "4i", 0.4017, 0, 0.6975]], "relaxed_in": "r²SCAN", "starting_structure": "a calculated one from the Alexandria database"}, "values": {"unscreened_plasma_energy_of_free_electrons_eV": 3.83, "least_unscreened_plasma_energy_over_polarisations_eV": 3.04, "polarisation_of_plasmon_and_onset": "in the direction in which the crystal conducts best", "lowest_plasmon_eV": null, "interband_onset_eV": null, "reflectance_percent": {"450 nm": 60, "550 nm": 63, "633 nm": 66, "650 nm": 67}, "permittivity_at_633_nm": {"ε1": -11, "ε2": 21}, "interband_ε2": {"0.5 eV": 105, "0.75 eV": 77, "1 eV": 55, "1.25 eV": 40, "1.5 eV": 31, "2 eV": 20, "3 eV": 12, "5 eV": 5.0}, "plasmonic_quality_−ε1/ε2_at_633_nm": 0.53, "colour_CIELAB": {"L*": 84, "a*": 1, "b*": 3, "C*": 3}, "sunlight_absorbed_by_an_opaque_piece_percent": 31, "daylight_through_a_10_nm_film_percent": 22, "width_of_hyperbolic_range_eV": 0.0, "absorption_of_a_small_sphere_in_water_um2_per_um3": {"400 to 700 nm": 15, "700 to 1350 nm": 3.5}, "mean_interband_ε2_from_800_to_2500_nm": 58}, "ground_state": {"method": "r²SCAN", "program": "dft", "energy_above_hull_meV_per_atom": 55, "magnetic_order": "none"}, "notes_on_the_results": {"notes": ["The free electrons' plasma energy is 3.83 eV (4.2 along b, 4.1 at 12° from c and 3.0 at 23° from a). The plasmon is given for light polarised in the direction in which the crystal conducts best. That polarisation's ε₁ first rises through zero at 8.47 eV, but with an ε₂ of 2.6 that is too damped to count as a plasmon. With such a loss a zero counts only if its width is under a fifth of its energy, and this one's width is 5.07 eV. That polarisation has no plasmon up to 24 eV.", "For light polarised in the direction in which the crystal conducts best, the ε₂ of the transitions between bands is already over 1 at 0.3 eV, the lowest energy that is looked at, so no onset is given.", "At 633 nm, depending on the polarisation, the reflectance runs from 65 to 68%, a contrast of 2 points by the unrounded values.", "The absorption of a small sphere of it in water has no strong, clear peak between 0.5 and 5 eV, but rises to 90 μm² per μm³ by 5 eV. The sphere's plasmon needs ε₁ near −3.5 and a small ε₂."]}, "run_times": {"this_property": ["r²SCAN single point with independent-particle optics (10 atoms, 576 k-points, 149 bands, k·p interpolation between the k-points): 2.1 min on 16 vCPUs (Intel Xeon)."]}}